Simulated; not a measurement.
{"material": "amorphous SiO₂/largely crystalline HfO₂ with an oxide layer of 75% Po and 25% Ra", "family": "dipole layers between amorphous silica and largely crystalline hafnia", "design": {"dopant": "Ra", "codopant": "Po", "share": 75}, "added_cations_1e14_per_cm2": {"Po": 5.44, "Ra": 1.81}, "method": "Learned potentials made this structure. NEP89 quenched the two films, and PET-MAD relaxed them, and then, with every mass set to 25 u, melted the middle of the stack at 5000 K, held it at 3200 K for 4.5 ps, cooled it to 1400 K in 9 ps and then to 100 K, and relaxed it. r²SCAN at 500 eV (PAW, Γ point, dipole correction) then relaxed it for up to 12 steps, towards 0.12 eV/Å. Atoms tagged 0 stayed where the potentials put them, and those tagged 2 moved as one body. The undoped stacks' and crystalline oxides' values were calculated beforehand in the DFT code, with the same PAW files. A threshold shift is the vacuum step of a blank, which is the same stack with a layer of HfO₂, less this stack's.", "check_against_measurements": "This method missed its check: for six elements, differences between mean shifts were 0.32 V off, where 0.25 was allowed and predicting no change gives 0.44. That supports a large change's direction, and not its size. The other quantities are unchecked. No measured shift was compared for Po. No measured shift was compared for Ra.", "limits": "There is no silicon channel, gate metal or fixed charge, and the layer was put at the interface by hand. The potentials have no explicit long-range electrostatics. PET-MAD's energies favour large dipoles more than r²SCAN's do, so it probably exaggerates differences between layers. The slab's free faces can set its gap. The melt's height is fixed by an assumed volume for each oxide, which the added thickness mostly repeats.", "note": "This is one small glass. Its step scatters from glass to glass by 0.6 to 1.2 V, depending on the layer, so only the mean of many is a prediction. A state's shares are as the DFT code divides it among the atoms, and another division would give other shares.", "zero_of_the_shifts": "The blank only adds HfO₂ to HfO₂, which should shift nothing, yet its vacuum step lies 0.26 ± 0.05 V from that of the stack with no layer, for an unknown cause. So the zero of these shifts is unsure by about that much, and those from the blank were mostly more negative than the measured ones.", "threshold_shift_of_all_cells_V": {"mean": -1.266, "standard_error": 0.074, "cells": 126, "mean_from_the_stack_with_no_layer": -0.997}, "r2SCAN": {"vacuum_step_hafnia_less_silica_eV": -0.808, "slab_gap_eV": 3.207, "highest_filled_state_shares": {"Si": 0.0, "O": 0.93, "Hf": 0.06, "Po": 0.0, "Ra": 0.01}, "lowest_empty_state_shares": {"Si": 0.01, "O": 0.5, "Hf": 0.03, "Po": 0.46, "Ra": 0.01}, "threshold_shift_V": -0.732, "largest_force_left_eV_per_angstrom": 0.324, "dopants": {"Po": {"effective_coordination_number": 3.84, "oxygen_bond_angstrom": 2.081, "share_of_its_oxygens_on_Si": 0.43, "share_of_its_oxygens_on_Hf": 0.48}, "Ra": {"effective_coordination_number": 7.84, "oxygen_bond_angstrom": 2.816, "share_of_its_oxygens_on_Si": 0.06, "share_of_its_oxygens_on_Hf": 0.83}}, "Si_O_Si_bridges": 41, "oxygens_on_one_Si": 14, "O_O_bonds": 0}, "structure_from_the_learned_potentials": {"cell_angstrom": [10.5, 10.5, 30.0], "elements": "Si O Si O O O O Si Si Si O Si Si O O O O O Si O O O Si Si O O Si O O Si Si O Si O O O O O Si O O Si O O O O O Si Si O O O O Si Si O O O O O O Si Si O O O O Si O Si O O O Hf Hf O Hf Hf O Hf Hf O O O O O O O O O Hf Hf Hf O O O O O O O Hf Hf Hf Hf O O O O Hf O O O Hf O O Hf O O O O O Hf O O O O O Hf O O O O Hf O Hf Hf Hf Hf O O O O O Hf Po O O O O O O O O O O O Po O Po Po Ra O O Po Ra Po", "tags": "1111100100001101100111010101011000010011100001010010110000011100101110112221112112112111112221111212111212121111121222121121221211121111121112211111111111111111111111", "positions_angstrom": [[6.344, 6.861, 9.696], [8.155, 9.385, 17.249], [3.114, 2.779, 12.772], [1.824, 2.971, 11.778], [7.245, 0.389, 9.896], [4.228, 0.771, 6.084], [3.615, 0.023, 8.439], [10.002, 6.338, 10.152], [8.544, 1.323, 6.2], [1.654, 8.799, 6.704], [7.317, 7.693, 6.181], [6.32, 3.353, 6.236], [8.759, 3.516, 10.763], [7.434, 3.208, 9.909], [10.498, 6.438, 8.625], [6.426, 5.958, 11.014], [9.148, 5.034, 10.411], [3.289, 8.769, 6.535], [4.272, 9.977, 7.054], [6.664, 8.388, 10.041], [7.288, 5.423, 13.497], [0.723, 6.258, 11.245], [1.027, 1.058, 5.916], [5.935, 3.019, 9.317], [3.034, 5.487, 8.101], [5.186, 1.924, 10.272], [7.544, 6.204, 6.824], [9.219, 7.698, 10.474], [8.376, 9.32, 8.065], [5.187, 1.226, 11.735], [8.299, 4.176, 13.697], [3.107, 3.1, 7.21], [0.102, 6.146, 7.046], [7.594, 2.522, 5.652], [7.888, 10.376, 5.784], [10.295, 0.374, 17.691], [9.104, 5.886, 6.517], [1.35, 9.315, 8.246], [1.161, 2.571, 10.346], [9.739, 10.277, 9.999], [10.032, 2.558, 10.425], [2.081, 4.222, 7.746], [1.308, 1.248, 7.521], [0.946, 4.78, 6.738], [2.177, 1.953, 5.137], [9.751, 4.816, 14.097], [8.712, 1.345, 7.845], [6.858, 9.677, 10.92], [7.343, 9.203, 6.784], [6.665, 4.953, 6.244], [2.768, 2.913, 14.346], [1.139, 9.95, 5.657], [5.429, 10.072, 11.585], [4.004, 5.611, 9.382], [8.544, 0.18, 8.968], [5.803, 9.532, 7.176], [6.145, 2.661, 7.715], [0.892, 7.412, 6.396], [7.179, 6.339, 8.403], [8.501, 3.329, 12.346], [1.506, 3.641, 9.166], [9.43, 10.087, 16.505], [2.012, 0.276, 8.632], [4.918, 3.121, 5.399], [3.286, 5.89, 10.817], [10.025, 1.533, 5.555], [1.737, 1.059, 10.01], [9.574, 9.131, 11.166], [4.966, 4.309, 9.37], [3.613, 2.255, 5.91], [4.836, 6.959, 9.082], [8.146, 9.513, 11.937], [1.954, 9.713, 23.014], [8.96, 8.041, 24.144], [0.221, 5.605, 22.536], [0.994, 6.279, 15.861], [8.983, 2.684, 21.883], [6.993, 1.038, 14.552], [8.97, 4.615, 23.041], [4.074, 3.865, 19.307], [5.406, 7.451, 20.066], [7.211, 6.796, 24.272], [8.784, 0.502, 15.35], [7.198, 1.294, 21.748], [5.458, 1.649, 23.718], [3.441, 8.572, 15.944], [6.937, 8.671, 20.276], [2.643, 7.445, 13.21], [4.276, 3.471, 17.307], [9.038, 6.783, 15.96], [3.701, 0.314, 23.551], [7.202, 0.313, 23.562], [5.458, 8.05, 24.137], [2.208, 4.488, 19.174], [3.735, 3.719, 21.441], [3.395, 0.686, 17.826], [10.34, 8.249, 18.996], [3.713, 9.236, 24.854], [5.488, 5.218, 19.322], [8.961, 1.645, 23.734], [0.056, 0.361, 19.779], [6.164, 3.623, 16.204], [3.437, 0.399, 19.853], [3.721, 5.608, 22.534], [3.558, 6.455, 20.596], [1.96, 1.649, 23.716], [5.512, 7.706, 18.025], [1.949, 7.142, 22.337], [10.339, 6.723, 17.669], [3.606, 1.168, 21.759], [6.786, 5.464, 16.948], [1.849, 7.041, 18.24], [1.928, 2.705, 21.972], [5.471, 4.622, 23.031], [5.547, 1.732, 15.735], [0.2, 0.311, 23.561], [5.451, 7.142, 22.332], [3.71, 6.794, 24.275], [5.106, 4.61, 14.844], [0.206, 9.231, 24.863], [8.243, 6.961, 18.338], [7.531, 4.959, 18.799], [7.2, 9.234, 24.863], [4.266, 9.136, 20.014], [1.97, 4.619, 23.033], [0.211, 6.79, 24.281], [7.248, 3.713, 21.323], [7.226, 5.606, 22.534], [0.243, 3.745, 21.408], [1.746, 9.697, 20.063], [7.442, 6.155, 20.574], [5.46, 9.714, 23.002], [3.037, 2.157, 16.175], [0.187, 6.44, 20.664], [0.63, 3.379, 18.814], [8.764, 7.884, 20.318], [5.56, 2.681, 21.957], [1.957, 8.045, 24.143], [0.047, 8.962, 15.987], [9.09, 9.899, 20.46], [0.226, 1.201, 21.772], [8.964, 7.138, 22.336], [8.954, 9.709, 23.017], [1.792, 7.562, 20.174], [10.291, 6.779, 14.36], [5.161, 7.281, 14.484], [3.728, 1.268, 12.461], [9.77, 4.874, 18.383], [9.508, 2.203, 19.736], [1.832, 1.919, 19.905], [7.695, 3.149, 14.838], [7.136, 3.187, 18.003], [2.253, 0.422, 15.44], [4.953, 2.088, 19.901], [4.363, 3.716, 12.316], [1.447, 2.851, 17.098], [4.305, 9.044, 14.118], [0.392, 8.944, 12.056], [5.287, 5.526, 12.9], [2.167, 7.69, 11.301], [7.035, 0.652, 18.975], [6.132, 9.751, 14.754], [6.395, 1.577, 12.748], [1.991, 9.648, 16.951], [3.474, 5.99, 16.466], [7.022, 7.606, 16.637]]}, "structure_after_r2SCAN": {"cell_angstrom": [10.5, 10.5, 30.0], "elements": "Si O Si O O O O Si Si Si O Si Si O O O O O Si O O O Si Si O O Si O O Si Si O Si O O O O O Si O O Si O O O O O Si Si O O O O Si Si O O O O O O Si Si O O O O Si O Si O O O Hf Hf O Hf Hf O Hf Hf O O O O O O O O O Hf Hf Hf O O O O O O O Hf Hf Hf Hf O O O O Hf O O O Hf O O Hf O O O O O Hf O O O O O Hf O O O O Hf O Hf Hf Hf Hf O O O O O Hf Po O O O O O O O O O O O Po O Po Po Ra O O Po Ra Po", "tags": "1111100100001101100111010101011000010011100001010010110000011100101110112221112112112111112221111212111212121111121222121121221211121111121112211111111111111111111111", "positions_angstrom": [[6.318, 6.943, 9.643], [7.843, 10.054, 16.994], [3.102, 3.033, 12.713], [1.825, 3.079, 11.693], [7.252, 0.443, 9.888], [4.228, 0.771, 6.084], [3.615, 0.023, 8.439], [9.982, 6.37, 10.142], [8.544, 1.323, 6.2], [1.654, 8.799, 6.704], [7.317, 7.693, 6.181], [6.32, 3.353, 6.236], [8.736, 3.572, 10.781], [7.419, 3.244, 9.925], [10.498, 6.438, 8.625], [6.337, 6.033, 10.939], [9.119, 5.076, 10.381], [3.289, 8.769, 6.535], [4.272, 9.977, 7.054], [6.572, 8.479, 10.047], [7.253, 5.73, 13.368], [0.707, 6.309, 11.235], [1.027, 1.058, 5.916], [5.936, 3.076, 9.298], [3.034, 5.487, 8.101], [5.151, 2.006, 10.246], [7.544, 6.204, 6.824], [9.19, 7.731, 10.456], [8.376, 9.32, 8.065], [5.197, 1.415, 11.748], [8.193, 4.447, 13.65], [3.107, 3.1, 7.21], [0.102, 6.146, 7.046], [7.594, 2.522, 5.652], [7.888, 10.376, 5.784], [10.074, 0.951, 17.566], [9.104, 5.886, 6.517], [1.35, 9.315, 8.246], [1.127, 2.592, 10.324], [9.743, 10.298, 9.989], [10.0, 2.591, 10.468], [2.081, 4.222, 7.746], [1.308, 1.248, 7.521], [0.946, 4.78, 6.738], [2.177, 1.953, 5.137], [9.645, 5.051, 14.108], [8.712, 1.345, 7.845], [6.832, 9.762, 10.927], [7.343, 9.203, 6.784], [6.665, 4.953, 6.244], [2.65, 3.319, 14.231], [1.139, 9.95, 5.657], [5.443, 10.247, 11.625], [4.031, 5.675, 9.338], [8.544, 0.18, 8.968], [5.803, 9.532, 7.176], [6.145, 2.661, 7.715], [0.892, 7.412, 6.396], [7.179, 6.339, 8.403], [8.47, 3.505, 12.368], [1.454, 3.638, 9.128], [9.256, 10.61, 16.406], [2.012, 0.276, 8.632], [4.918, 3.121, 5.399], [3.288, 6.013, 10.746], [10.025, 1.533, 5.555], [1.711, 1.071, 10.006], [9.553, 9.164, 11.154], [4.988, 4.376, 9.315], [3.613, 2.255, 5.91], [4.829, 7.032, 8.975], [8.125, 9.537, 11.923], [1.61, 10.422, 22.84], [8.616, 8.75, 23.97], [-0.123, 6.314, 22.362], [0.727, 6.764, 15.675], [8.631, 3.384, 21.713], [6.96, 1.437, 14.587], [8.626, 5.324, 22.868], [3.743, 4.52, 19.118], [5.083, 8.163, 19.881], [6.867, 7.505, 24.098], [8.838, 0.931, 15.08], [6.866, 2.018, 21.587], [5.114, 2.358, 23.545], [3.237, 9.208, 15.711], [6.642, 9.349, 20.088], [2.755, 7.614, 13.011], [3.937, 3.984, 17.103], [8.704, 7.325, 15.681], [3.357, 1.023, 23.377], [6.858, 1.022, 23.389], [5.114, 8.759, 23.964], [1.906, 5.195, 18.926], [3.39, 4.446, 21.241], [2.995, 1.367, 17.683], [10.052, 8.901, 18.864], [3.369, 9.945, 24.68], [5.124, 5.89, 19.12], [8.617, 2.354, 23.561], [-0.235, 1.062, 19.631], [5.923, 4.048, 16.188], [3.131, 1.124, 19.7], [3.377, 6.317, 22.361], [3.226, 7.221, 20.431], [1.616, 2.358, 23.543], [5.184, 8.341, 17.834], [1.605, 7.851, 22.164], [10.064, 7.472, 17.424], [3.261, 1.902, 21.603], [6.474, 6.055, 16.767], [1.558, 7.758, 18.027], [1.592, 3.416, 21.808], [5.127, 5.331, 22.858], [5.728, 2.065, 15.981], [-0.144, 1.02, 23.388], [5.107, 7.85, 22.158], [3.366, 7.503, 24.101], [4.932, 4.963, 14.706], [-0.138, 9.94, 24.689], [7.963, 7.66, 18.136], [7.216, 5.666, 18.634], [6.856, 9.943, 24.689], [4.058, 9.926, 19.796], [1.626, 5.328, 22.859], [-0.133, 7.499, 24.107], [6.907, 4.433, 21.164], [6.882, 6.315, 22.36], [-0.094, 4.462, 21.196], [1.461, 10.377, 19.888], [7.083, 6.858, 20.389], [5.116, 10.423, 22.828], [2.464, 2.751, 16.138], [-0.147, 7.107, 20.496], [0.242, 4.144, 18.724], [8.452, 8.563, 20.148], [5.223, 3.383, 21.778], [1.613, 8.754, 23.969], [-0.18, 9.366, 16.083], [8.827, 10.564, 20.314], [-0.101, 1.927, 21.608], [8.62, 7.847, 22.162], [8.61, 10.418, 22.843], [1.433, 8.247, 19.991], [9.979, 7.02, 14.196], [5.126, 7.708, 14.364], [3.755, 1.506, 12.512], [9.44, 5.608, 18.202], [9.19, 2.88, 19.568], [1.514, 2.642, 19.745], [7.507, 3.542, 14.814], [6.868, 3.852, 17.98], [1.734, 1.017, 15.379], [4.631, 2.763, 19.745], [4.338, 3.966, 12.229], [0.918, 3.549, 16.956], [4.208, 9.407, 13.929], [0.382, 8.974, 12.022], [5.208, 5.79, 12.845], [2.121, 7.737, 11.17], [6.712, 1.252, 18.82], [5.933, 10.196, 14.663], [6.389, 1.846, 12.725], [1.774, 10.178, 16.84], [3.277, 6.571, 16.29], [6.704, 8.198, 16.469]]}, "run_times": ["melt and quench of 2 cells with the learned potential PET-MAD, 64 runs (166 atoms): 2,063 to 6,003 s each on 4 vCPUs (AMD EPYC, Intel Xeon).", "r²SCAN relaxation, 128 runs (166 atoms): 557 to 3,109 s each on 16 vCPUs (AMD EPYC, Intel Xeon).", "HSE06 single point, 4 runs (166 atoms): 847 to 1,569 s each on 16 vCPUs (AMD EPYC, Intel Xeon)."]}